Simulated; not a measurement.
{"formula": "Fr2NpBr6", "space_group": "Fm-3m", "property": "magnetic ground state among collinear orders", "method": {"name": "r²SCAN+rVV10", "program": "dft", "known_error": "On compounds of Ce, Yb and the actinides in our tests, it told rightly whether a magnet has a net moment or is an antiferromagnet in 29 of 41, and gave moments to 30 of 43 that have no magnetic order."}, "notes": ["The moments are spins alone, and a site's is that within a sphere whose radius is about 0.4 of its atom's shortest bond.", "The values with spin–orbit coupling rest on a further run, with no atom moved and the spins started along c. All the others leave it out. A small change in an actinide's spin doesn't show that the coupling matters little.", "Nearly all the compounds of Fr from which the hull is built are copies of like elements' compounds, so a missing competing phase is likelier than usual.", "A partly filled 5f shell has several states in r²SCAN, and a calculation can end in one that is up to 0.1 eV per atom above the lowest, with another gap and another ranking of the magnetic orders.", "The moments on neptunium are the spins alone, without the orbital moment, which opposes the spin and is usually as large or larger. The real moments on neptunium, and their order, may be quite different, or they may vanish.", "r²SCAN puts the filled 5f levels of neptunium too high and the empty ones too low, so the real gap may be much wider than r²SCAN's, as it was by 1.5 to 2 eV in our tests of three dioxides.", "With spin–orbit coupling a gap in r²SCAN+rVV10 is usually too narrow, so it needn't be nearer the real one than the gap without."], "caution": "Some of these results are doubtful; see the notes after them.", "values": {"magnetic_order": "antiferromagnetic", "kind_of_order_is_decided_in_this_method": true, "net_moment_μB_per_formula_unit": 0.0, "site_moments_μB": {"Np": [2.97, -2.97]}, "with_spin_orbit": {"sizes_of_spin_moments_μB": {"Np": 2.82}}, "without_it_on_the_same_k_points": {"sizes_of_spin_moments_μB": {"Np": 2.97}}, "list_of_orders": [{"order": "the ground state's order (spins opposed in 2/3 of the Np–Np pairs at 7.83 Å)", "energy_meV_per_magnetic_atom": -0.6}, {"order": "spins opposed in half of the Np–Np pairs at 7.83 Å", "energy_meV_per_magnetic_atom": -0.4}, {"order": "parallel spins", "energy_meV_per_magnetic_atom": 0}, {"order": "no moments", "energy_meV_per_magnetic_atom": 2472}]}, "structure": {"cell": {"a": 11.07}, "sites": [["Fr", "8c", 0.25, 0.25, 0.25], ["Np", "4a", 0, 0, 0], ["Br", "24e", 0.2494, 0, 0]], "relaxed_in": "r²SCAN+rVV10", "starting_structure": "a guess, made by putting other elements into another crystal's structure, with its cell estimated from like compounds, by learned potentials and a fit to DFT's volumes"}, "ground_state": {"method": "r²SCAN+rVV10", "program": "dft", "energy_above_hull_meV_per_atom": 0}, "notes_on_the_results": {"notes": ["By their coarse meshes of k-points, the list's energies can be several meV off.", "Spins are opposed in 2/3 of the Np–Np pairs at 7.83 Å and in none at 11.07 Å. The spins form alternating (100) layers, 5.5 Å apart. With its spins parallel, the net moment is 3.00 μB per formula unit, which counts the spin outside the spheres too. The spins lie 7.8 Å or more apart and hardly couple, so they would be paramagnetic at all but the lowest temperatures.", "This is the lowest state found from four collinear starts. The list's distances and energies, per Np, are from rougher runs with fewer k-points, on the structure relaxed from parallel spins. With the full k-points, and relaxed only where that promised a gain, this state lies 0.5 meV per Np below parallel spins. Relaxing this order promised next to no gain, so its structure is the one to which the parallel start relaxed. In the list, the state at +2472 is a metal."]}}